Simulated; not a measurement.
{"formula": "Ca3Th2ZrP6", "space_group": "C2/m", "property": "electric field gradients and quadrupole couplings", "method": {"name": "r²SCAN", "program": "dft", "known_error": "In our tests on 74 crystals, 83 quadrupole couplings of various elements lay typically 10% from the measured ones, and within 25% four times in five, though small ones can be far off."}, "notes": ["The gradients are for atoms at rest. Vzz is the tensor's principal value of largest size. A coupling is the size of eQVzz/h, for the isotope's tabulated quadrupole moment Q (Stone, IAEA, INDC(NDS)-0833, 2021). A site's number counts its element's sites in the structure's order.", "Spin–orbit coupling is left out, which can move the gradients at and beside Th. In our tests it moved some heavy elements' by next to nothing, and Bi's in Bi₂Se₃ by over half.", "We haven't compared a gradient at Th with measurement, so the known error doesn't cover it."], "caution": "Some of these results are doubtful; see the notes after them.", "values": {"sites": {"Ca1": {"Vzz_1e21_V_per_m2": 1.67, "asymmetry": 0.11, "Vzz_axis": "towards a neighbouring P", "isotope": "43Ca", "quadrupole_coupling_size_MHz": 1.64, "highest_NQR_line_MHz": 0.352}, "Ca2": {"Vzz_1e21_V_per_m2": -0.84, "asymmetry": 0.51, "Vzz_axis": "towards a neighbouring P", "isotope": "43Ca", "quadrupole_coupling_size_MHz": 0.824, "highest_NQR_line_MHz": 0.172}, "Th": {"Vzz_1e21_V_per_m2": 6.03, "asymmetry": 0.08, "isotope": "229Th", "quadrupole_coupling_size_MHz": 454, "highest_NQR_line_MHz": 136}, "Zr": {"Vzz_1e21_V_per_m2": -0.41, "asymmetry": 0.9, "isotope": "91Zr", "quadrupole_coupling_size_MHz": 1.74, "highest_NQR_line_MHz": 0.467}, "P1": {"Vzz_1e21_V_per_m2": 1.98, "asymmetry": 0.19}, "P2": {"Vzz_1e21_V_per_m2": 1.99, "asymmetry": 0.24}}}, "structure": {"cell": {"a": 7.09, "b": 12.283, "c": 7.102, "beta": 109.5}, "sites": [["Ca", "2a", 0, 0, 0], ["Ca", "4g", 0, 0.3321, 0], ["Th", "4h", 0, 0.1665, 0.5], ["Zr", "2d", 0, 0.5, 0.5], ["P", "4i", 0.2605, 0, 0.7324], ["P", "8j", 0.2367, 0.3411, 0.7336]], "relaxed_in": "r²SCAN", "starting_structure": "a calculated one from the Alexandria database"}, "ground_state": {"method": "r²SCAN", "program": "dft", "energy_above_hull_meV_per_atom": 25, "magnetic_order": "none"}, "notes_on_the_results": {"notes": ["Where the asymmetry is near 1, Vzz's sign and axis say little.", "The remaining notes are on the crystal's structure and ground state.", "In r²SCAN, a gap as narrow as this crystal's is often half the real one, or less."]}, "run_times": {"this_property": ["r²SCAN single point with electric field gradients (12 atoms, 135 k-points): 32 s on 4 vCPUs (Intel Xeon)."]}}